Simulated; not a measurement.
{"material": "amorphous Si₈₉C₆N₅ at 2.272 g/cm³", "nominal_atomic_percent": {"C": 6.0, "N": 5.0, "Si": 89.0}, "how_its_cells_were_made": "Learned potentials (NEPs) cooled 6 melts of about 100 atoms (starting temperature 2200 to 2600 K) at 4.8 to 21 K/ps, at the stated density. Of several coolings of each, the amorphous one of lowest energy was annealed by the learned potential PET-MAD. The amorphous ones were 1 from NEP89 and 5 from the NEP fitted to PBEsol. VASP, in r²SCAN+rVV10 without spin, then relaxed each glass's atoms at 0 K. Springs hindered gas molecules from forming while it was hot. The density is an input. So fast a quench leaves far more dangling bonds than a real film has, and the composition may really crystallise or unmix.", "cells": 6, "density": {"method": "It's an input.", "g_per_cm3": 2.27}, "pressure": {"method": "The static pressure at that density, in r²SCAN+rVV10 by our DFT code.", "known_error": "It was within 1.5 GPa of VASP's in 19 films. It depends on the quench, and isn't a prediction of a deposited film's stress.", "gpa": -3.2}, "thermal_conductivity": {"method": "Calculated by the harmonic theory of Allen and Feldman, in r²SCAN+rVV10 without spin, by our plane-wave PAW DFT code. That relaxed each cell's atoms again at its volume, to 0.003 eV/Å, and found its force constants by perturbation theory, at 500 eV and the k-point (¼, ¼, ¼). They were interpolated to 4×4×4 wavevectors, with the long-ranged forces of the Born charges. Those forces are left out in cells 1, 2, 3, 5 and 6, where the filled and empty levels at that k-point, which may be a defect's, lie within 0.5 eV, and the levels there are smeared by 0.05 eV. A mode's diffusivity sums its couplings to the others by the heat flux, and we gave that sum's delta function a Gaussian's standard deviation of 1.1 to 1.2 meV, which is four spacings of the lower half of the modes. The modes have Bose–Einstein statistics, and the structure is frozen at every temperature. Anharmonicity, the long free paths of sound waves, any electrons' heat and a film's interfaces are left out.", "known_error": "It failed its check, and can read far too low. For 17 films of silicon nitride, silicon and carbon at room temperature, it gave a median 0.7 of the measured value, and 0.4 to 1.0 for eight in ten. It told them apart no better than one constant does. Hydrogenated silicon came out at a third of the measured value, and a bulk diamond-like carbon at under a tenth. Three carbon films read 0.8 to 1.5 at room temperature, and 0.4 to 0.9 at 100 K.", "numerical_tests": "In tests on ten networks' cells, more k-points moved the value at 300 K by 1% or less, and the Born charges' forces by up to 3%. Twice the atoms raised silicon's by 11%. VASP's force constants, with our own sum, agreed within about 1% in one cell.", "cautions": ["Some of these results are doubtful; see the notes after them."], "at_300_k_w_per_m_k": 0.731, "its_standard_error_over_the_cells": 0.007, "by_cell_at_300_k_w_per_m_k": {"1": 0.707, "2": 0.722, "3": 0.759, "4": 0.733, "5": 0.736, "6": 0.729}, "thermal_diffusivity_at_300_k_mm2_per_s": 0.437, "by_temperature_w_per_m_k": {"100 K": 0.432, "150 K": 0.574, "200 K": 0.654, "250 K": 0.702, "300 K": 0.731, "400 K": 0.763, "500 K": 0.78, "600 K": 0.789}, "notes_on_the_results": {"cautions": ["In cells 1, 3, 4 and 6, halving or doubling the Gaussian changes the value at 300 K by 11 to 13%.", "In every cell, halving or doubling the Gaussian changes the value at 100 K by 15 to 21%."]}}, "minimum_thermal_conductivity": {"method": "Cahill and Pohl's formula, for comparison, with the speeds of sound from Voigt's averages of VASP's r²SCAN+rVV10 elastic constants. For those a learned potential proposed how the ions follow a strain.", "known_error": "For 17 films, the value at 300 K was a median 0.75 of the measured one, and 0.55 to 1.5 for eight in ten. It told them apart no better than one constant does.", "longitudinal_and_transverse_speeds_km_per_s": [7.71, 4.64], "at_300_k_w_per_m_k": 1.1, "at_high_temperature_w_per_m_k": 1.3}, "thermodynamics": {"method": "Our harmonic sums over the same r²SCAN+rVV10 modes of our DFT code, at constant volume.", "known_error": "They weren't checked against measurements. They leave out anharmonicity, expansion, the glass transition and the configurational entropy.", "heat_capacity_j_per_g_k": {"100 K": 0.284, "150 K": 0.458, "200 K": 0.586, "250 K": 0.675, "300 K": 0.737, "400 K": 0.813, "500 K": 0.855, "600 K": 0.88}, "vibrational_entropy_at_300_k_j_per_k_and_mole_of_atoms": 19.1, "zero_point_energy_mev_per_atom": 64.8}, "vibrations": {"method": "Our sums over the same harmonic r²SCAN+rVV10 modes and Allen–Feldman diffusivities of our DFT code, with the cells pooled. A participation ratio is 1 where all atoms share a mode's energy equally.", "known_error": "They weren't checked against measurements. In four cells of various glasses, VASP's wavenumbers agreed within about 5 cm⁻¹ (root mean square). So small a cell describes the lowest band poorly, and overstates a localised mode's participation ratio.", "columns": ["per cent of the modes", "their mean diffusivity in mm²/s", "per cent of the conductivity at 300 K", "their mean participation ratio at Γ", "per cent of the infrared intensity at Γ, by the Born charges of cell 4"], "by_wavenumber_per_cm": {"0 to 50": [0.4, 4.655, 5.0, 0.02, 0.0], "50 to 100": [2.9, 1.621, 13.6, 0.45, 0.6], "100 to 150": [10.6, 0.676, 20.4, 0.5, 1.5], "150 to 200": [13.5, 0.528, 19.7, 0.52, 1.4], "200 to 250": [7.5, 0.574, 11.4, 0.48, 1.2], "250 to 300": [8.0, 0.497, 10.1, 0.48, 1.7], "300 to 350": [9.1, 0.365, 8.0, 0.46, 2.4], "350 to 400": [10.5, 0.242, 5.8, 0.43, 3.1], "400 to 450": [12.5, 0.151, 4.0, 0.38, 3.1], "450 to 500": [10.3, 0.081, 1.6, 0.25, 3.0], "500 to 550": [4.4, 0.037, 0.3, 0.12, 2.6], "550 to 600": [1.7, 0.01, 0.0, 0.07, 2.0], "600 to 650": [1.1, 0.007, 0.0, 0.04, 3.6], "650 to 700": [1.1, 0.009, 0.0, 0.03, 9.4], "700 to 750": [1.9, 0.014, 0.0, 0.04, 13.1], "750 to 800": [2.0, 0.011, 0.0, 0.04, 4.1], "800 to 850": [1.2, 0.011, 0.0, 0.04, 18.7], "850 to 900": [1.0, 0.008, 0.0, 0.03, 23.6], "900 to 950": [0.3, 0.005, 0.0, 0.03, 2.7], "950 to 1000": [0.2, 0.008, 0.0, 0.02, 2.2]}}, "run_times": ["r²SCAN+rVV10 relaxation, perturbation theory and Allen–Feldman sums in our DFT code, 5 runs (97 to 102 atoms): 460 to 1,455 s each on 16 vCPUs (AMD EPYC).", "r²SCAN+rVV10 relaxation, perturbation theory with a field and Allen–Feldman sums in our DFT code (102 atoms): 1,930 s on 16 vCPUs (AMD EPYC)."]}